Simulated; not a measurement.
{"material": "amorphous W₃₇Mo₂₆Fe₂₀Si₁₇", "nominal_atomic_percent": {"Fe": 20.0, "Mo": 26.0, "Si": 17.0, "W": 37.0}, "how_its_cells_were_made": "The learned potential PET-OMat-S 1.0 cooled 6 melts of about 100 atoms (starting temperature 2600 to 3100 K) at 29 to 34 K/ps, with its pressure corrected to DFT's, to 45% of their starting temperature, and then to 300 K in a few ps. VASP, in r²SCAN at one k-point, with collinear spin from a ferromagnetic start, then relaxed each glass's atoms and volume at 0 K. So fast a quench leaves more disorder than a real glass has, and the composition may really crystallise or unmix.", "cell": "Number 4 of 6. One cell's values scatter about the glass's.", "atoms_in_the_cell": {"Fe": 20, "Mo": 26, "Si": 17, "W": 37}, "structure": {"method": "A learned potential's quench, relaxed in r²SCAN by VASP.", "cubic_cell_side_angstrom": 11.343, "positions_angstrom": {"Fe": [[2.46, 9.0, 10.32], [5.94, 5.79, 0.24], [6.58, 8.24, 5.79], [0.56, 7.36, 10.2], [6.51, 8.99, 10.09], [5.82, 8.31, 1.26], [4.81, 0.57, 7.34], [0.64, 9.16, 0.42], [8.0, 6.87, 4.61], [1.58, 8.45, 8.04], [2.05, 4.68, 2.79], [1.3, 11.16, 4.81], [4.17, 5.05, 7.01], [5.36, 1.4, 2.88], [3.19, 0.07, 9.32], [10.59, 0.53, 0.03], [7.08, 5.86, 9.64], [7.28, 1.79, 8.12], [1.43, 6.27, 6.64], [0.28, 6.23, 3.51]], "Mo": [[2.56, 7.03, 3.78], [4.25, 2.49, 8.87], [10.61, 7.8, 7.97], [0.85, 9.29, 2.91], [3.21, 9.54, 4.29], [0.54, 3.79, 6.06], [3.41, 4.42, 0.01], [10.6, 3.49, 3.7], [6.68, 5.89, 2.66], [6.55, 1.78, 5.49], [8.85, 10.85, 9.04], [6.82, 10.21, 7.6], [4.35, 9.34, 8.67], [5.16, 7.82, 3.73], [8.23, 6.0, 7.24], [4.61, 10.4, 0.08], [1.92, 2.4, 4.36], [8.85, 0.42, 6.56], [9.6, 6.12, 10.05], [1.15, 2.58, 1.23], [3.65, 7.53, 6.24], [9.2, 3.17, 6.58], [9.97, 10.55, 4.4], [5.7, 7.27, 8.01], [1.15, 4.9, 10.27], [2.88, 0.28, 2.57]], "Si": [[4.18, 6.28, 1.86], [5.29, 10.28, 2.7], [8.48, 3.9, 9.0], [10.04, 8.03, 3.86], [3.4, 2.76, 2.4], [5.85, 5.98, 5.56], [9.19, 5.49, 2.95], [8.15, 8.11, 8.71], [7.33, 10.44, 5.06], [2.75, 4.87, 5.2], [4.81, 5.14, 9.29], [11.11, 1.42, 5.61], [8.97, 1.68, 4.37], [6.35, 1.32, 0.79], [4.03, 2.79, 6.37], [4.93, 9.83, 6.07], [9.83, 2.49, 1.42]], "W": [[3.91, 1.73, 0.1], [5.48, 3.75, 1.54], [5.92, 0.38, 9.73], [0.73, 8.43, 5.46], [2.81, 6.63, 8.86], [9.88, 9.88, 1.74], [0.0, 0.81, 2.81], [1.94, 1.41, 7.23], [4.41, 7.43, 10.75], [0.65, 10.68, 9.36], [10.8, 4.92, 8.11], [10.32, 7.29, 1.36], [5.07, 3.7, 4.29], [6.39, 4.07, 7.34], [1.72, 6.78, 1.13], [3.93, 0.67, 4.96], [3.23, 8.87, 1.6], [7.81, 4.37, 4.87], [10.66, 1.68, 8.34], [6.26, 3.32, 10.33], [7.67, 0.19, 2.78], [7.77, 10.54, 0.3], [8.4, 1.72, 10.6], [10.24, 6.03, 5.61], [10.54, 3.3, 10.47], [7.92, 7.55, 0.32], [7.61, 2.95, 2.71], [8.3, 4.58, 0.53], [9.01, 8.76, 6.18], [2.56, 10.27, 6.87], [2.2, 4.02, 8.06], [7.69, 8.87, 3.05], [1.59, 2.04, 9.95], [1.77, 11.23, 0.38], [9.9, 9.01, 10.48], [11.12, 4.84, 1.3], [11.18, 10.51, 6.95]]}}, "density": {"method": "The volume that VASP's r²SCAN gave after the learned potential's quench.", "known_error": "Against 31 measured amorphous metals it was 3% high on average, and its root-mean-square error in a change was 9%.", "g_per_cm3": 12.4}}